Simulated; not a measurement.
{"formula": "LiSr2Al(CN2)4", "space_group": "C2/c", "property": "electronic permittivity and Born charges", "method": {"name": "HSE06 perturbation theory, with the ions held, on the structure from r²SCAN", "program": "dft", "known_error": "In our tests of HSE06 on 19 crystals without moments, the electronic permittivity was typically 2% from the measured one, and at worst 35% too low."}, "notes": ["The indices and the reflectance, at normal incidence, hold well below the gap and above the vibrations, and the polarisability is by Clausius and Mossotti's relation. A single permittivity is a mean over directions, and the single index and the reflectance follow from the mean electronic permittivity. The principal indices are listed lowest first, and the birefringence is their spread.", "Tensors have x along a and y in the plane of a and b, and a Born tensor is that of the atom at its site's listed position, with a row for each direction of the field. An element's sites are numbered in the structure's order.", "The structure's stability wasn't tested in HSE06.", "The remaining notes are on the crystal's structure and ground state.", "The gap in r²SCAN is typically 20 to 30% too narrow, by our tests."], "values": {"electronic_permittivity": 3.01, "refractive_index": 1.74, "principal_refractive_indices": [1.571, 1.577, 2.019], "birefringence": 0.449, "reflectance_below_the_gap": 0.072, "electronic_polarisability_Å3_per_formula_unit": 21.7, "electronic_permittivity_tensor": [[2.47, 0, 0.01], [0, 4.08, 0], [0.01, 0, 2.48]], "born_charges_e": [{"site": "Li", "mean": 1.16, "tensor": [[1.05, 0, 0.03], [0, 1.38, 0], [0.04, 0, 1.06]]}, {"site": "Sr1", "mean": 2.59, "tensor": [[2.26, 0, 0.11], [0, 3.02, 0], [0.08, 0, 2.48]]}, {"site": "Sr2", "mean": 2.67, "tensor": [[2.4, 0, 0.21], [0, 3.06, 0], [0.23, 0, 2.55]]}, {"site": "Al", "mean": 3.08, "tensor": [[2.64, 0, -0.07], [0, 4.01, 0], [-0.08, 0, 2.61]]}, {"site": "C1", "mean": 1.5, "tensor": [[0.12, -0.5, -0.08], [-0.28, 4.36, 0.16], [-0.08, 0.27, 0.03]]}, {"site": "C2", "mean": 1.56, "tensor": [[0.09, 0.28, 0], [0.24, 4.48, 0.38], [0.01, 0.59, 0.11]]}, {"site": "N1", "mean": -2.11, "tensor": [[-1.33, 0.44, 0.19], [0.32, -3.89, -0.18], [0.19, -0.23, -1.13]]}, {"site": "N2", "mean": -1.77, "tensor": [[-1.03, 0.33, 0.03], [0.29, -3.28, -0.16], [0.03, -0.17, -0.99]]}, {"site": "N3", "mean": -2.1, "tensor": [[-1.18, -0.23, -0.09], [-0.22, -3.82, -0.36], [-0.09, -0.46, -1.29]]}, {"site": "N4", "mean": -1.83, "tensor": [[-0.85, 0.16, -0.19], [0.15, -3.58, 0.23], [-0.19, 0.35, -1.07]]}]}, "structure": {"cell": {"a": 7.242, "b": 19.869, "c": 7.246, "beta": 119.51}, "sites": [["Li", "4e", 0, 0.1315, 0.25], ["Sr", "4e", 0, 0.6262, 0.25], ["Sr", "4e", 0, 0.8745, 0.25], ["Al", "4e", 0, 0.3669, 0.25], ["C", "8f", 0.1253, 0.2511, 0.1241], ["C", "8f", 0.233, 0.4774, 0.4813], ["N", "8f", 0.1203, 0.3136, 0.1287], ["N", "8f", 0.134, 0.1907, 0.1157], ["N", "8f", 0.219, 0.4145, 0.4678], ["N", "8f", 0.2514, 0.4626, -0.0009]], "relaxed_in": "r²SCAN", "starting_structure": "a calculated one from the Materials Cloud three-dimensional crystals database, as copied in the data set Massive Atomic Diversity"}, "ground_state": {"method": "r²SCAN", "program": "dft", "energy_above_hull_meV_per_atom": 7, "magnetic_order": "none"}, "run_times": {"this_property": ["HSE06 single point (32 atoms, 6 k-points): 27 s on 16 vCPUs (Intel Xeon).", "HSE06 DFPT permittivity and Born charges with their ground state (32 atoms, 6 k-points, further k-points of its own for the field's response): 43 s on 16 vCPUs (AMD EPYC).", "Together these used 19 vCPU-minutes."]}}